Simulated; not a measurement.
{"formula": "Sc2Mg3Zn2", "space_group": "Cmmm", "property": "magnetic ground state among collinear orders", "method": {"name": "r²SCAN", "program": "dft", "known_error": "On metals with no moment on V to Ni or in an f shell in our tests, it told rightly whether a magnet has a net moment or is an antiferromagnet in 4 of 7, gave moments to 7 of 18 that have no magnetic order, and made weak magnets' moments several times too large. Its competing phases and elements may have used any of our builds. Put on one zero, their energies agreed within 0.13 meV per atom in nine of ten, but about one magnetic run in fifty ended in another state."}, "notes": ["The moments are spins alone, and a site's is that within a sphere whose radius is about 0.4 of its atom's shortest bond."], "caution": "Some of these results are doubtful; see the notes after them.", "values": {"magnetic_order": "antiferromagnetic", "kind_of_order_is_decided_in_this_method": false, "net_moment_μB_per_formula_unit": 0.0, "site_moments_μB": {"Sc": [0.26, -0.26]}, "list_of_orders": [{"order": "the ground state's order (spins opposed in none of the Sc–Sc pairs at 3.94 Å and all at 6.91 Å)", "energy_meV_per_magnetic_atom": -2.3}, {"order": "parallel spins", "energy_meV_per_magnetic_atom": 0}, {"order": "spins opposed in half of the Sc–Sc pairs at 3.94 Å and all at 6.91 Å", "energy_meV_per_magnetic_atom": 5.6}, {"order": "spins opposed in half of the Sc–Sc pairs at 3.94 Å and none at 6.91 Å", "energy_meV_per_magnetic_atom": 6.8}]}, "structure": {"cell": {"a": 4.279, "b": 20.43, "c": 3.298}, "sites": [["Sc", "4i", 0, 0.1691, 0], ["Mg", "2a", 0, 0, 0], ["Mg", "4j", 0, 0.4197, 0.5], ["Zn", "4j", 0, 0.2842, 0.5]], "relaxed_in": "r²SCAN", "starting_structure": "a calculated one from the Alexandria database"}, "ground_state": {"method": "r²SCAN", "program": "dft", "energy_above_hull_meV_per_atom": 39}, "notes_on_the_results": {"notes": ["By their coarse meshes of k-points, the list's energies can be several meV off.", "The magnetic order is undecided, since the lowest states are too close to rank with confidence. One of them has a net moment of 1.1 μB per formula unit, and the values are for another. Spins are parallel out to 6.60 Å, and opposed in all of the Sc–Sc pairs at 6.91 Å and in none at 7.22 Å. The spins form (010) layers 3.3 to 6.9 Å apart, two up and two down. DFT often gives a metal weak moments that the real one lacks, so this one's may not be real.", "This is the lowest state found from 14 collinear starts. The list's distances and energies, per Sc, are from rougher runs with fewer k-points, on the structure relaxed from parallel spins. With the full k-points, and relaxed only where that promised a gain, this state lies 3.1 meV per Sc below parallel spins. Relaxing this order promised next to no gain, so its structure is the one to which the parallel start relaxed. The list leaves out further states, from +11.0 up."]}}